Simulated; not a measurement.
{"property": "migration barrier of a dopant or an impurity", "host": "Nb", "host_structure": "bcc", "guest": "Pt", "defect": "Pt on a site of Nb, paired with a vacancy of Nb", "definition": "The highest point of the lowest path that was found on which the guest can travel without end in at least one direction, counted from the defect's lowest form (a form is a relaxed local minimum). As for diffusion in equilibrium, the path needn't pass through that form, though a guest that starts there has to get out of it first. Only paths on which the vacancy stays within 4.7 Å of the guest's site count, so the path has any way that the vacancy needs round the guest as well as their exchange. It leaves out the energy to form the vacancy.", "method": "Plane-wave PAW DFT in our DFT code, on the host's r²SCAN lattice, with the supercell fixed and all atoms free. Forms were relaxed from many starts and joined by climbing-image elastic bands, in r²SCAN at 420 eV, in 128 sites with 2×2×2 k-points. In all it took 8 relaxations and 9 bands in r²SCAN. r²SCAN's barrier is from single points on the deciding structures, at 520 eV with 4×4×4 k-points. It has no spin polarisation. There is no zero-point, thermal, spin–orbit or added dispersion term.", "known_errors": "r²SCAN missed 10 measured activation energies of solutes in Cu and Al by 0.23 eV on average (at worst 0.56 too low). No other host was checked. The search can miss a lower form or path. A second one, with other random starts and twice the effort, moved 3 of 97 barriers by over 0.1 eV. VASP, on the same structures, came within 0.02 eV of 18 r²SCAN barriers of closed-shell defects in hosts with a gap, on average, and 0.11 at worst.", "migration_barrier_eV": {"r2SCAN": 1.61}, "r2SCAN_barrier_is_for_travel": "in all three dimensions", "highest_hop_in_which_the_guest_moves": {"top_over_the_lowest_form_eV": {"r2SCAN": 1.61}, "top_over_its_own_lower_end_in_r2SCAN_as_relaxed_eV": 1.29}, "diffusion_by_thermal_vacancies": {"about": "The activation energy is the formation energy, less the binding (positive if they attract), plus the migration barrier, all in r²SCAN.", "r2SCAN_vacancy_formation_eV": 2.82, "r2SCAN_binding_of_the_lowest_pair_eV": 0.28, "r2SCAN_activation_energy_eV": 4.16}, "directions": {"about": "These are r²SCAN's as relaxed, and those by extent count from form A. Directions and planes are in the conventional cell, and stand for their equivalents, which together may span more dimensions than one path does. All but the lowest had a lighter search, and so are upper bounds.", "r2SCAN_barriers_by_extent_of_travel_eV": {"in all three dimensions": 1.6}}, "path": {"about": "Structures and energies here are r²SCAN's as relaxed, before the final single points, and energies count from form A. A letter stands for all of a form's copies by symmetry, and a hop may be taken either way. Up to five of the lowest forms are listed, with those on the path. Other atoms than those named may lie well off their sites.", "forms": {"A": {"r2SCAN_energy_eV": 0.0, "is": "Pt on a site of Nb, with a site of Nb empty 3.3 Å from its own. Nearest to the guest are 8 Nb at 2.83 to 2.84 Å and 5 Nb at 3.24 to 3.25 Å."}, "B": {"r2SCAN_energy_eV": 0.32, "is": "Pt on a site of Nb, with a site of Nb empty 2.9 Å from its own. Nearest to the guest are 7 Nb at 2.81 to 2.85 Å and 6 Nb at 3.19 to 3.27 Å."}, "C": {"r2SCAN_energy_eV": 0.37, "is": "Pt on a site of Nb, with a site of Nb empty 4.7 Å from its own. Nearest to the guest are 8 Nb at 2.84 to 2.92 Å and 6 Nb at 3.27 to 3.31 Å."}}, "hops": [{"hop": 1, "between": ["B", "A"], "largest_moves": "Nb by 2.5 Å", "r2SCAN_energies_along_it_eV": [0.32, 0.36, 0.54, 0.68, 0.42, 0.04, 0.0]}, {"hop": 2, "between": ["B", "B"], "largest_moves": "Pt by 3.0 Å", "r2SCAN_energies_along_it_eV": [0.32, 0.35, 0.6, 1.39, 1.6, 1.39, 0.62, 0.35, 0.32], "is_the_highest": true}], "a_sequence_of_hops_that_repeats": [1, 2, 1], "at_the_highest_saddle": "Nearest to the guest are 6 Nb at 2.79 Å and at least 6 Nb at 3.43 Å."}, "r2SCAN_as_relaxed_by_sites_in_the_supercell_eV": {"128": 1.6}, "structures": {"about": "The cells are the host's r²SCAN ones. The atoms are those within 4.5 Å of the guest, in Å from it, as r²SCAN relaxed them. The saddle needn't lie beside the lowest form.", "space_group": "Im-3m (229)", "conventional_cell_ang": [[3.303, 0.0, 0.0], [0.0, 3.303, 0.0], [0.0, 0.0, 3.303]], "supercell_ang": [[0.0, 13.213, 0.0], [13.213, 0.0, 0.0], [0.0, 0.0, -13.213]], "lowest_form": ["Pt 0.00 0.00 0.00", "Nb 1.76 1.57 1.57", "Nb 1.76 -1.57 1.58", "Nb 1.76 -1.58 -1.57", "Nb 1.76 1.57 -1.58", "Nb -1.60 1.66 -1.66", "Nb -1.60 -1.66 -1.66", "Nb -1.60 1.66 1.66", "Nb -1.60 -1.66 1.66", "Nb -3.24 0.00 0.00", "Nb 0.05 -3.25 0.00", "Nb 0.05 3.25 0.00", "Nb 0.05 0.00 -3.25", "Nb 0.05 0.00 3.25"], "highest_saddle": ["Pt 0.00 0.00 0.00", "Nb 2.55 -0.81 0.81", "Nb -0.81 2.55 0.81", "Nb -0.81 -0.81 -2.55", "Nb 0.81 -2.55 -0.81", "Nb 0.81 0.81 2.55", "Nb -2.55 0.81 -0.81", "Nb 2.36 -0.82 -2.36", "Nb -2.36 0.82 2.36", "Nb -0.82 2.36 -2.36", "Nb -2.36 -2.36 -0.82", "Nb 2.36 2.36 0.82", "Nb 0.82 -2.36 2.36", "Nb 2.34 2.34 -2.34", "Nb -2.34 -2.34 2.34", "Nb 0.77 0.77 -4.16", "Nb 0.77 4.17 -0.77", "Nb 4.17 0.77 -0.77", "Nb -0.77 -4.17 0.77", "Nb -4.17 -0.77 0.77", "Nb -0.77 -0.77 4.17"]}, "warnings_in_any_run_including_those_set_aside": {"cutoff_below_recommended": "The cutoff of 420 eV is below the recommended 500 eV."}, "run_times": ["a stretch of the search, which is many r²SCAN relaxations and elastic bands, in our DFT code, 2 runs (127 atoms): 1,781 to 6,092 s each on 32 vCPUs (AMD EPYC).", "r²SCAN single point, at the higher cutoff and on the finer mesh, in our DFT code, 2 runs (127 atoms): 562 to 586 s each on 16 vCPUs (AMD EPYC).", "r²SCAN relaxation and single point of a cell without the pair, in our DFT code, 3 runs (127 to 128 atoms): 572 to 763 s each on 16 vCPUs (AMD EPYC, Intel Xeon)."]}